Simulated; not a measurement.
{"formula": "SrIn2O4", "space_group": "Pnma", "property": "relaxed structure and ground state", "method": {"name": "r²SCAN+D3", "program": "dft", "in_general": "The crystal is relaxed with density functional theory in a plane-wave PAW code, using r²SCAN+D3, with spin. That is r²SCAN, a meta-GGA functional, with the D3(BJ) correction for dispersion forces. DFT starts from a learned potential's guess (PET-MAD or PET-OMat) where that lies near the starting structure, and from the starting structure too where the guess goes far. A few collinear magnetic orders are tried wherever a moment survives, and the relaxation keeps the starting symmetry unless such an order lowers it. All this is at 0 K, for perfectly ordered crystals, without zero-point energy, spin–orbit coupling or a Hubbard U. D3 adds an attraction between pairs of atoms, whose strength goes by their elements and their numbers of neighbours. It is used with Becke–Johnson damping and without its three-body term. D4 has one, but its pair terms differ too, since they depend on charges and have other fitted numbers. In the binding between layers, chains or molecules, that difference outweighed the triples in about half of 38 crystals that we compared. For some elements the pairs' strength can change abruptly with the number of neighbours, which put steps of up to 75 meV per atom in the energies of their measured crystals as we scaled the cells. Such steps turned up with Cr, Mn, Fe, Co, Ni, Ge, Mo, Tc, Ru, Pd, In, Sn, W, Re, Tl and Pb, though seldom with some of them."}, "notes": ["The dispersion term of r²SCAN+D3 can change abruptly with an atom's number of neighbours. As we scaled measured crystals' cells, this put steps of up to 5 meV per atom in the energies of some with In. We didn't check this crystal or its elements' references for such a step. One could make its cell and energy wrong."], "structure": {"cell": {"a": 9.813, "b": 3.267, "c": 11.496}, "sites": [["Sr", "4c", 0.2444, 0.25, 0.1528], ["In", "4c", 0.07, 0.25, 0.3888], ["In", "4c", 0.081, 0.25, 0.8938], ["O", "4c", 0.0805, 0.25, 0.5747], ["O", "4c", 0.293, 0.25, 0.8331], ["O", "4c", 0.3787, 0.25, 0.521], ["O", "4c", 0.4778, 0.25, 0.2827]], "relaxed_in": "r²SCAN+D3", "starting_structure": "a measured one from the Crystallography Open Database", "before_relaxation": {"space_group": "Pnma", "cell": {"a": 9.809, "b": 3.265, "c": 11.449}, "sites": [["Sr", "4c", 0.2447, 0.25, 0.1528], ["In", "4c", 0.0708, 0.25, 0.3889], ["In", "4c", 0.0804, 0.25, 0.8936], ["O", "4c", 0.083, 0.25, 0.571], ["O", "4c", 0.296, 0.25, 0.827], ["O", "4c", 0.379, 0.25, 0.519], ["O", "4c", 0.477, 0.25, 0.278]]}}, "values": {"volume_Å3_per_atom": 13.16, "density_g_per_cm3": 6.87, "formation_energy_eV_per_atom": -2.297, "band_gap_eV": 2.65, "least_direct_gap_eV": 2.7, "magnetic_order": "none"}, "measured": ["Measured at an unlisted temperature: a = 9.809 Å, b = 3.265 Å and c = 11.449 Å (Zeitschrift für anorganische und allgemeine Chemie, 1973; COD 2002261). The relaxed volume is 0.5% larger. In the measured cell, the relaxed fractional coordinates put every atom within 0.08 Å of its measured place."], "notes_on_the_results": {"notes": ["Relaxed SrIn₂O₄: space group Pnma, 28 atoms in the primitive cell, 13.16 Å³ per atom, 6.87 g/cm³", "Neighbours: Sr has 8 O at 2.53 to 2.73 Å. In1 and In2 have 6 O at 2.14 to 2.24 Å [InO₆ octahedron, angles 81 to 105°]. O1, O2 and O3 have 3 In at 2.14 to 2.24 Å and 2 Sr at 2.53 to 2.66 Å. O4 has 3 In (2 at 2.15 and 1 at 2.17 Å) and 2 Sr at 2.72 and 2.73 Å. The shortest Sr–In distance is 3.21 Å, Sr–Sr 3.27 Å and In–In 3.27 Å.", "Formation energy: −2.297 eV per atom, from fcc Sr (space group Fm-3m, ferromagnetic in r²SCAN+D3, unlike the real metal; the moments lower it by about 8 meV per atom), fcc In (space group Fm-3m, not its usual form) and O₂ molecules.", "Magnetism: no moments survive from a start with parallel spins.", "Band gap (r²SCAN+D3): 2.65 eV, indirect, from a point near k = (0, 0.19, 0.41) to Γ. The least direct gap is 2.70 eV, at Γ. Here k is in the reciprocal axes of the conventional cell."]}, "run_times": {"this_calculation": ["r²SCAN+D3 single point (28 atoms, 24 k-points, spin-polarised): 19 s on 4 vCPUs (AMD EPYC).", "r²SCAN+D3 single point (28 atoms, 108 k-points): 7 s on 16 vCPUs (AMD EPYC).", "r²SCAN+D3 relaxation (28 atoms, 24 k-points, 5 steps): 12 s on 16 vCPUs (AMD EPYC).", "r²SCAN+D3 single point with band energies, 2 runs (28 atoms, 24 k-points): 11 s (bands at 37 k-points) and 19 s (bands at 71 k-points) on 16 vCPUs (AMD EPYC).", "r²SCAN+D3 single point with band energies (28 atoms, 24 k-points, bands at 10 k-points): 13 s on 4 vCPUs (AMD EPYC).", "s-dftd3, D3 dispersion energies at several volumes (28 atoms): 1 s on 4 vCPUs (AMD EPYC).", "Together these used 15 vCPU-minutes."]}}